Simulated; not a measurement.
{"formula": "RbGdTe2", "space_group": "R-3m", "property": "band gap", "method": {"name": "HSE06, without phonons or spin–orbit coupling, but for the values that name the coupling", "program": "dft", "known_error": "In our tests on 150 semiconductors to which it gave 1 to 4 eV, HSE06 missed the measured gap by 0.3 eV on average, and was up to about 1 eV too narrow in ionic ones."}, "notes": ["Whether the gap is direct is judged in the zone of the magnetic cell, which is twice as large as the crystal's primitive cell and folds its bands.", "That is with the moments along c, and is only an estimate, since a magnet's band edges may be other states in the two methods.", "The remaining notes are on the crystal's structure and ground state.", "r²SCAN+rVV10 can choose the wrong magnetic order, or give one to a crystal that really has none."], "structure": {"cell": {"a": 4.526, "c": 25.294}, "sites": [["Rb", "3a", 0, 0, 0], ["Gd", "3b", 0, 0, 0.5], ["Te", "6c", 0, 0, 0.2345]], "relaxed_in": "r²SCAN+rVV10", "starting_structure": "a calculated one from the Alexandria database"}, "values": {"band_gap_eV": 1.98, "gap_type": "indirect", "least_direct_gap_eV": 2.1, "band_gap_with_spin_orbit_eV": 1.71}, "ground_state": {"method": "r²SCAN+rVV10", "program": "dft", "energy_above_hull_meV_per_atom": 0, "band_gap_eV": 1.64, "band_gap_with_spin_orbit_eV": 1.38, "magnetic_order": "antiferromagnetic"}, "notes_on_the_results": {"notes": ["The gap with spin–orbit coupling is HSE06's, less the 0.27 eV that the coupling takes from the gap in r²SCAN+rVV10 on this structure."]}, "run_times": {"this_property": ["HSE06 single point with band energies (8 atoms, 30 k-points, bands at 5 k-points, spin-polarised): 34 s on 16 vCPUs (AMD EPYC).", "PBEsol+U single point (8 atoms, 10 k-points, spin-polarised): 9 s on 4 vCPUs (Intel Xeon).", "HSE06 single point (8 atoms, 30 k-points, spin-polarised): 21 s on 16 vCPUs (Intel Xeon).", "Together these used 15 vCPU-minutes."]}}